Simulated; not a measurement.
{"material": "amorphous As₃₁Ge₁₄Te₅₅", "family": "selector and phase-change alloys", "design": {"base": "Te", "second": "As", "second_percent": 31, "third": "Ge", "third_percent": 14, "fourth": null, "fourth_percent": 0}, "nominal_atomic_percent": {"As": 31.0, "Ge": 14.0, "Te": 55.0}, "method": "One cell of this glass, which learned potentials quenched from the melt and DFT then relaxed. One cell's values scatter about the glass's. The melts were cooled under a load, which was chosen to bring six trial glasses near their measured densities. So fast a quench leaves more disorder than a real glass has, and the composition may really crystallise or unmix. VASP then calculated the cells in r²SCAN+rVV10 at one k-point, without spin. A cell counts as relaxed if no force is over 0.15 eV/Å. A learned potential proposes how the ions follow a strain or a field, and directions in which it slides are pinned. That can leave one cell's modulus a fifth too high. The moduli are Voigt's averages, an upper bound. Neighbours are counted within 0.4 Å of the sum of their covalent radii but not across four-membered rings, and their means are over the atoms. The mean bond length averages each kind of bond's median. The formation energy is from the elements' crystals and molecules, whose runs had their own cutoff and k-meshes, with no correction. The electrons' responses are plain r²SCAN's. The spectrum is of independent electrons on a finer mesh, with the empty bands raised by HSE06's shift. Tauc's line is fitted where α is 100,000 to 400,000 per cm. The index is at 1550 nm, from that spectrum alone. The index leaves out the defects' absorption, below the Tauc gap or under 0.25 eV in r²SCAN. A nearly gapless cell's index can be a fifth from the others'.", "check_against_measurements": {"summary": "Against measurements on chalcogenide films and glasses, this method's mean error, and its root-mean-square error in a change, were: density 3% low and 4% (32 cases, and 1 with no value); Young's modulus 14% low and 20% (32 cases); index 7% high and 11% (18 cases); dielectric constant κ 4% high and 24% (8 cases, and 2 with no value); Tauc gap 22% low and 29% (27 cases). Over amorphous materials of all sorts, they were 1% high and 2% for 50 bond lengths, and 1% high and 13% for 53 coordination numbers. Between like materials the Tauc gap did no better than predicting no change. There were too few cases to judge dielectric constant κ. No formation energy or thermal conductivity was compared.", "properties": {"density": {"bar": "met", "least_change_taken_as_resolved": "10%"}, "Young's modulus": {"bar": "missed, with an error in a change of 20%, against a bar of 13% and 44% for predicting no change", "least_change_taken_as_resolved": "22%"}, "refractive index": {"bar": "missed, with an error in a change of 11%, against a bar of 3.5% and 22% for predicting no change", "least_change_taken_as_resolved": "13%"}, "mean bond length": {"bar": "missed, with an error in a change of 2.7% among films, against a bar of 2% and 22% for predicting no change", "least_change_taken_as_resolved": "4%"}, "mean coordination number": {"bar": "missed, with an error in a change of 13% (15% among films), against a bar of 10% and 69% for predicting no change", "least_change_taken_as_resolved": "17%"}}, "failed": {"Tauc gap, between like materials": "an error in a change of 29%, against a bar of 9% and 24% for predicting no change"}}, "atoms_in_the_cell": {"As": 32, "Ge": 14, "Te": 56}, "density_g_per_cm3": 5.301, "youngs_modulus_gpa": 20.058, "mean_coordination": 2.647, "mean_bond_length_angstrom": 2.64, "formation_energy_ev_per_atom": 0.1, "static_dielectric_constant": 22.814, "refractive_index": 4.397, "tauc_gap_ev": 0.582, "bulk_modulus_gpa": 15.777, "shear_modulus_gpa": 7.786, "electronic_dielectric_constant": 16.145, "hse06_gap_between_levels_at_gamma_ev": 0.676, "failures": [], "structure_from_the_learned_potential": {"cubic_cell_side_angstrom": 14.726, "positions_angstrom": {"As": [[4.84, 7.821, 2.251], [2.597, 10.017, 3.98], [11.266, 10.792, 6.429], [8.989, 11.553, 7.054], [6.294, 5.682, 7.244], [0.036, 11.772, 11.722], [9.033, 3.446, 9.099], [6.089, 4.512, 3.901], [4.936, 6.619, 4.408], [5.133, 10.995, 6.074], [6.525, 2.308, 14.016], [11.039, 10.207, 4.04], [2.4, 8.002, 2.498], [2.804, 5.315, 4.35], [13.06, 13.613, 11.72], [1.049, 2.01, 2.824], [4.185, 3.338, 5.0], [4.674, 0.123, 8.532], [4.753, 12.605, 12.446], [13.36, 10.736, 3.276], [7.709, 4.255, 13.009], [2.791, 11.988, 8.861], [1.922, 11.445, 1.028], [7.704, 4.336, 5.728], [6.8, 11.205, 12.713], [5.845, 9.84, 14.579], [4.314, 8.029, 11.775], [3.729, 8.969, 5.987], [8.616, 1.311, 0.139], [6.234, 7.755, 13.343], [2.336, 0.123, 0.478], [9.972, 12.195, 3.072]], "Ge": [[11.163, 3.465, 2.318], [11.942, 1.939, 13.936], [7.495, 5.341, 9.376], [14.022, 4.507, 0.17], [9.496, 6.104, 5.3], [12.17, 12.603, 9.636], [12.838, 7.624, 5.436], [8.637, 2.591, 11.415], [11.081, 10.39, 12.85], [12.34, 6.998, 3.065], [8.245, 12.138, 14.523], [13.308, 1.75, 5.991], [12.727, 8.755, 9.961], [11.17, 14.25, 3.79]], "Te": [[11.427, 4.49, 14.166], [11.075, 8.286, 7.253], [5.763, 4.734, 11.245], [0.399, 7.351, 10.044], [4.178, 12.862, 0.454], [8.559, 14.184, 9.478], [14.336, 4.862, 10.992], [4.479, 14.54, 5.958], [0.084, 12.654, 14.369], [8.105, 9.974, 1.214], [2.823, 3.491, 13.29], [5.038, 6.06, 0.274], [13.516, 9.517, 12.545], [6.585, 0.882, 11.778], [10.726, 1.05, 11.803], [1.299, 14.113, 2.797], [13.179, 13.863, 5.476], [11.047, 6.704, 11.326], [7.345, 14.061, 1.328], [2.45, 12.683, 6.248], [9.352, 0.827, 5.149], [10.843, 12.497, 14.341], [1.823, 6.166, 6.681], [14.112, 11.142, 8.771], [2.128, 3.844, 10.581], [13.14, 8.861, 1.455], [14.571, 2.087, 13.941], [11.304, 4.673, 8.942], [8.071, 12.681, 4.844], [8.018, 8.185, 4.387], [8.39, 3.045, 1.998], [3.198, 10.512, 11.898], [9.957, 8.193, 13.585], [13.896, 5.498, 6.46], [6.972, 1.319, 8.025], [8.343, 7.68, 10.138], [5.099, 10.952, 3.484], [0.621, 0.059, 11.08], [13.401, 2.293, 8.54], [14.567, 9.555, 5.29], [5.642, 8.519, 9.564], [2.246, 9.08, 0.047], [0.755, 0.28, 8.356], [10.85, 14.027, 7.789], [10.2, 11.029, 10.457], [7.304, 9.393, 6.77], [1.622, 5.725, 14.338], [12.232, 0.78, 1.739], [11.156, 3.07, 5.189], [4.613, 3.687, 7.584], [1.107, 2.307, 5.442], [3.542, 2.239, 1.807], [13.903, 4.86, 2.81], [9.932, 6.154, 2.546], [5.423, 12.369, 9.19], [2.392, 9.487, 8.194]]}}, "structure_relaxed_by_dft": {"cubic_cell_side_angstrom": 14.9, "positions_angstrom": {"As": [[4.993, 7.856, 2.306], [2.782, 10.058, 4.085], [11.413, 11.008, 6.423], [9.118, 11.804, 7.037], [6.367, 5.702, 7.399], [14.856, 11.726, 12.069], [9.1, 3.49, 9.162], [6.212, 4.562, 4.063], [5.068, 6.728, 4.524], [5.286, 11.113, 6.142], [6.666, 2.266, 14.121], [11.088, 10.438, 4.021], [2.541, 8.015, 2.642], [2.91, 5.432, 4.431], [13.13, 13.532, 12.003], [1.161, 2.08, 2.971], [4.257, 3.428, 5.163], [4.815, 0.077, 8.438], [4.707, 12.656, 12.783], [13.421, 10.821, 3.202], [7.822, 4.275, 13.181], [2.892, 12.321, 8.726], [1.883, 11.583, 1.197], [7.811, 4.38, 5.885], [6.717, 11.237, 12.925], [5.846, 9.829, 14.826], [4.361, 8.165, 11.957], [3.874, 9.059, 6.137], [8.73, 1.277, 0.119], [6.3, 7.771, 13.545], [2.533, 0.164, 0.556], [10.098, 12.479, 3.024]], "Ge": [[11.193, 3.559, 2.286], [12.138, 2.069, 14.083], [7.555, 5.365, 9.548], [14.06, 4.64, 0.308], [9.597, 6.173, 5.416], [12.197, 12.564, 9.877], [12.981, 7.701, 5.519], [8.801, 2.644, 11.522], [11.081, 10.245, 12.926], [12.393, 7.047, 3.147], [8.212, 12.198, 14.672], [13.623, 1.7, 6.035], [13.049, 8.899, 9.931], [11.347, 14.524, 3.739]], "Te": [[11.51, 4.585, 14.399], [11.135, 8.499, 7.234], [5.839, 4.76, 11.477], [0.685, 7.654, 10.091], [4.191, 12.866, 0.591], [8.82, 14.474, 9.591], [14.39, 5.269, 10.888], [4.615, 14.75, 5.835], [0.036, 12.7, 14.607], [8.121, 10.084, 1.279], [2.561, 4.178, 13.468], [5.21, 6.063, 0.371], [13.573, 9.438, 12.695], [6.781, 0.921, 11.836], [10.973, 1.176, 11.915], [1.113, 14.337, 2.675], [13.489, 14.055, 5.236], [11.053, 6.582, 11.311], [7.385, 14.224, 1.235], [2.636, 12.824, 6.108], [9.689, 0.941, 5.306], [10.775, 12.532, 14.213], [1.889, 6.368, 6.708], [14.19, 11.261, 8.896], [1.833, 3.876, 10.728], [13.054, 8.903, 1.436], [14.82, 2.336, 14.113], [11.368, 4.736, 8.925], [8.231, 12.939, 4.828], [8.125, 8.254, 4.5], [8.487, 2.986, 2.043], [3.179, 10.604, 12.106], [10.073, 8.038, 13.724], [14.134, 5.621, 6.64], [7.118, 1.361, 8.137], [8.398, 7.724, 10.257], [5.302, 10.832, 3.544], [0.515, 14.793, 11.371], [13.732, 2.249, 8.593], [14.674, 9.656, 5.194], [5.663, 8.634, 9.728], [2.236, 9.209, 0.288], [0.799, 0.17, 8.665], [11.144, 14.15, 8.01], [10.313, 10.797, 10.469], [7.52, 9.578, 6.864], [1.011, 6.256, 14.204], [12.502, 0.94, 1.74], [11.529, 3.108, 5.181], [4.698, 3.707, 7.744], [1.218, 2.337, 5.589], [3.673, 2.075, 2.042], [14.041, 4.957, 2.954], [9.946, 6.173, 2.649], [5.535, 12.561, 9.191], [2.296, 9.829, 8.155]]}}, "run_times": ["melt and quench on a learned NEP in LAMMPS, and an anneal on PET-MAD-S 1.6, 6 runs (98 to 102 atoms): 665 to 1,514 s each on 4 vCPUs (AMD EPYC, Intel Xeon).", "r²SCAN+rVV10 relaxation in VASP, 6 runs (98 to 102 atoms): 421 to 1,213 s each on 16 vCPUs (AMD EPYC, Intel Xeon).", "r²SCAN response to a field in VASP, 3 runs (98 to 102 atoms): 3,297 to 4,576 s each on 16 vCPUs (AMD EPYC, Intel Xeon).", "r²SCAN+rVV10 force constants in VASP, 3 runs (98 to 102 atoms): 560 to 1,035 s each on 16 vCPUs (AMD EPYC, Intel Xeon).", "r²SCAN+rVV10 elastic constants in VASP, 6 runs (98 to 102 atoms): 916 to 1,755 s each on 16 vCPUs (AMD EPYC, Intel Xeon).", "HSE06 levels in VASP, 4 runs (98 to 102 atoms): 194 to 280 s each on 16 vCPUs (AMD EPYC).", "r²SCAN optical spectrum in VASP, 4 runs (98 to 102 atoms): 483 to 870 s each on 16 vCPUs (AMD EPYC, Intel Xeon).", "r²SCAN response to a field in VASP, with no result: 10,605 s on 16 vCPUs (AMD EPYC)."]}